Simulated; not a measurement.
{"formula": "CdV2O6", "space_group": "C2/m", "property": "point defect", "of": {"defect": "In on Cd's site"}, "method": {"name": "HSE06 supercell at one k-point, with the atoms held where r²SCAN left them after a search in PBEsol, and corrected for its size", "program": "VASP 6.6.1, with our DFT code for the band gap and the permittivities, and pydefect 0.10.1 for the correction"}, "notes": ["Charges from +1 to −1 were calculated, in a supercell of 72 atoms whose images lie 9.9 Å apart. There, at one mean-value k-point, away from Γ, VASP relaxed ten defect structures with PBEsol, and then, with r²SCAN, the best at each charge that the defect held. A relaxation stops, often at its first step in the second functional, once it is predicted to gain under 4 meV more in the first or 8 meV in the second, and that gain is counted. One that runs out of steps may have up to 50 meV left. The size correction (after Kumagai and Oba) uses a static permittivity of 9 to 27 by axis.", "Only the nearest neighbours are listed, so longer bonds may be left out.", "In such a compound of V, HSE06's gap may be too wide as well as too narrow, and the levels' depths err with it.", "The remaining notes are on the crystal's structure and ground state.", "In our tests on thirteen oxides of pentavalent V, the gap in r²SCAN was from 13% narrower than the measured one to 30% wider, and more often wider."], "caution": "Some of these results are doubtful; see the notes after them.", "values": {"host_band_gap_eV": 3.69, "stable_charges": [1, 0], "further_charges_may_be_stable": true, "transition_levels": [{"charges": "+1/0", "above_valence_band_eV": 2.53, "below_conduction_band_eV": 1.16}]}, "structure": {"cell": {"a": 9.403, "b": 3.538, "c": 6.979, "beta": 112.48}, "sites": [["Cd", "2a", 0, 0, 0], ["V", "4i", 0.1863, 0, 0.6398], ["O", "4i", 0.0298, 0, 0.6976], ["O", "4i", 0.3051, 0, 0.4361], ["O", "4i", 0.3338, 0, 0.8706]], "relaxed_in": "r²SCAN", "starting_structure": "a measured one from the Crystallography Open Database"}, "ground_state": {"method": "r²SCAN", "program": "our DFT code", "energy_above_hull_meV_per_atom": 0, "magnetic_order": "none"}, "notes_on_the_results": {"notes": ["VASP then ran HSE06 on three of the defect's structures and on the perfect cell, with the atoms held. Those are the states that were stable in r²SCAN or might become so, and the hybrid hasn't tested any other charge. The valence-band top is the perfect cell's highest level, moved by r²SCAN's step from its k-point to the true top, and the gap of 3.7 eV is HSE06's by our DFT code.", "As the Fermi level rises through the gap, the defect's charge goes from +1 to 0. (+1/0) lies 2.53 eV above the valence-band top and 1.16 eV below the conduction-band bottom. No negative state was found to be stable in the gap.", "Counting from the valence-band top, the study from r²SCAN's energies, in the same gap, has (+1/0) at 2.92 eV.", "At a charge of +1, it has 6 O at 2.14 to 2.19 Å, where Cd had 6 O at 2.23 to 2.30 Å. At a charge of 0, with one unpaired electron and 82% of the atoms' spin on one V, it has 6 O at 2.12 to 2.26 Å, where Cd had 6 O at 2.23 to 2.30 Å.", "At a charge of 0, HSE06 leaves a force of 1.3 eV/Å, net of any in the perfect cell, on an atom, so that state might gain up to some tenths of an eV by relaxing.", "At a charge of −1 the extra electrons spread widely from each of the search's usual starting structures that settled in PBEsol, whose conduction band lies too low. So four distorted starting structures were relaxed again at a k-point where that band lies 0.07 eV higher. None gave a settled structure with those electrons localised in the gap. A DX centre isn't ruled out.", "Another form of this crystal is 1 meV per atom lower, so this one may be unstable to a distortion that this supercell can't hold."], "on_the_method": {"known_error": "Twenty donors' levels were 0.13 eV from measured ones on average, but the eight deeper than 0.1 eV were 0.3 off and the worst 1.2."}}, "run_times": {"this_property": ["Our DFT code, r²SCAN single point (9 atoms, 100 k-points): 6 s on 4 vCPUs (Intel Xeon 6975P-C).", "Our DFT code, HSE06 single point with band energies (9 atoms, 100 k-points, bands at 6 k-points): 36 s on 16 vCPUs (AMD EPYC).", "Our DFT code, r²SCAN single point with band energies (9 atoms, 225 k-points, bands at 4 k-points): 15 s on 4 vCPUs (Intel Xeon Platinum 8259CL).", "Our DFT code, r²SCAN DFPT Γ-point phonons, permittivity and Born charges with their ground state (9 atoms, 144 k-points, further k-points of its own for the field's response): 14 s on 16 vCPUs (AMD EPYC).", "pydefect, finite-size charge corrections, 18 runs: 2 to 4 s each on 4 vCPUs (AMD EPYC), summing to 43 s.", "Its runs, timed or not, include those on the perfect crystal, and the semilocal search for the defect's structures."]}}